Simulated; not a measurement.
{"formula": "CaBiS2Cl", "space_group": "C2/m", "property": "refractive index and optical absorption", "method": {"name": "r²SCAN+rVV10 by independent particles, moved to HSE06's gap, without excitons, local fields, phonons or spin–orbit coupling", "program": "dft", "known_error": "In our tests on 54 crystals with direct gaps over 1.2 eV, it missed the refractive index measured below the gap by 3% on average, while Abbe numbers were about a quarter too high, and absorption near the edge was often only half the measured."}, "notes": ["If p, d or f levels of Bi form a band edge, spin–orbit coupling mixes them, which can brighten a weak or forbidden transition, though not one that parity forbids, and can shrink the spread between polarisations.", "The onsets share the error of HSE06's gap. In our tests on 56 compounds of Tl, Pb or Bi, HSE06 without spin–orbit coupling missed the measured gap by 0.5 eV on average, and was usually too wide.", "The remaining notes are on the crystal's structure and ground state.", "Without spin–orbit coupling, the gap in r²SCAN+rVV10 of a compound of Pb, Bi or Po can be far wider than the real one, as it is in PbTe and Bi₂Te₃.", "With spin–orbit coupling a gap in r²SCAN+rVV10 is usually too narrow, so it needn't be nearer the real one than the gap without."], "caution": "Some of these results are doubtful; see the notes after them.", "values": {"refractive_index_at_long_wavelengths": 2.43, "electronic_permittivity": 5.92, "refractive_index_at_589_nm": 2.6, "refractive_index_at_589_nm_by_polarisation": {"at 41° from c": 2.37, "at 39° from a": 2.64, "along b": 2.77}, "birefringence_at_long_wavelengths": 0.297, "birefringence_at_589_nm": 0.398, "abbe_number": 11, "onset_of_direct_absorption_at_1_per_μm_eV": 3.25, "onset_above_band_gap_eV": 0.44, "onset_of_direct_absorption_at_10_per_μm_eV": 3.55, "direct_absorption_at_589_nm_per_μm": 0, "efficiency_of_an_ideal_solar_cell_0.5_μm_thick_by_direct_absorption_percent": 2.4}, "structure": {"cell": {"a": 13.199, "b": 3.992, "c": 9.893, "beta": 92.29}, "sites": [["Ca", "2a", 0, 0, 0], ["Ca", "2c", 0, 0, 0.5], ["Bi", "4i", 0.2748, 0, 0.3078], ["S", "4i", 0.0981, 0, 0.7522], ["S", "4i", 0.3566, 0, 0.552], ["Cl", "4i", 0.372, 0, 0.9123]], "relaxed_in": "r²SCAN+rVV10", "starting_structure": "a calculated one, made by putting other elements into a structure from the Materials Project or the Crystallography Open Database and relaxing it with the learned potential PET-OMat"}, "ground_state": {"method": "r²SCAN+rVV10", "program": "dft", "energy_above_hull_meV_per_atom": 21, "magnetic_order": "none"}, "notes_on_the_results": {"notes": ["Every transition is moved up by 0.47 eV, which makes the least direct gap 3.07 eV, as in HSE06. The band gap in HSE06 is 2.81 eV, and without phonons nothing is absorbed between the two.", "The transition across r²SCAN+rVV10's least direct gap, at Γ, is forbidden or nearly so: its Kane energy 2|p|²/m is under 0.01 eV. The first transition at that point whose mean Kane energy is 1 eV or more lies 0.96 eV higher.", "Some polarisation reaches 1 per μm at 3.24 eV, and at 3.41 eV all of them do, a spread of 0.17 eV. The first polarisation lies at 35° from a and the last along b, 90° apart.", "Up to 10 eV, the mean ε₂, smoothed by 0.1 eV, has a peak of 14 at 5.2 eV.", "Sunlight (AM1.5G) offers 3.0 mA/cm² above the band gap of 2.81 eV, of which a film 500 nm thick on a mirror, with no reflection at its front, absorbs 1.0 by direct transitions. With only the radiative loss of a perfect absorber with that gap, a film's efficiency would be 2.4%.", "Spin–orbit coupling, which is left out, narrows the least direct gap by 0.62 eV, and may move the onsets by as much. The Abbe number would be lower, with the edge so near to blue light. A solar cell's efficiency could be far from this one."]}, "run_times": {"this_property": ["HSE06 single point (10 atoms, 48 k-points): 8 s on 16 vCPUs (AMD EPYC).", "r²SCAN+rVV10 single point with independent-particle optics (10 atoms, 80 k-points, 40-point k-mesh for the optics, 102 bands, k·p interpolation between the k-points): 52 s on 4 vCPUs (Intel Xeon).", "r²SCAN+rVV10 single point with independent-particle optics (10 atoms, 80 k-points, 1 k-point for the optics, 31 empty bands): 30 s on 4 vCPUs (Intel Xeon).", "Together these used 7.6 vCPU-minutes."]}}